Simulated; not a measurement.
{"material": "amorphous SiO₂/largely crystalline HfO₂ with an oxide layer of 50% In and 50% Li", "family": "dipole layers between amorphous silica and largely crystalline hafnia", "design": {"dopant": "Li", "codopant": "In", "share": 50}, "added_cations_1e14_per_cm2": {"In": 3.63, "Li": 3.63}, "method": "Learned potentials made this structure. NEP89 quenched the two films, and PET-MAD relaxed them, and then, with every mass set to 25 u, melted the middle of the stack at 5000 K, held it at 3200 K for 4.5 ps, cooled it to 1400 K in 9 ps and then to 100 K, and relaxed it. r²SCAN at 500 eV (PAW, Γ point, dipole correction) then relaxed it for up to 12 steps, towards 0.12 eV/Å. Atoms tagged 0 stayed where the potentials put them, and those tagged 2 moved as one body. The undoped stacks' and crystalline oxides' values were calculated beforehand in the DFT code, with the same PAW files. A threshold shift is the vacuum step of a blank, which is the same stack with a layer of HfO₂, less this stack's.", "check_against_measurements": "This method missed its check: for six elements, differences between mean shifts were 0.32 V off, where 0.25 was allowed and predicting no change gives 0.44. That supports a large change's direction, and not its size. The other quantities are unchecked. No measured shift was compared for In. No measured shift was compared for Li.", "limits": "There is no silicon channel, gate metal or fixed charge, and the layer was put at the interface by hand. The potentials have no explicit long-range electrostatics. PET-MAD's energies favour large dipoles more than r²SCAN's do, so it probably exaggerates differences between layers. The slab's free faces can set its gap. The melt's height is fixed by an assumed volume for each oxide, which the added thickness mostly repeats.", "note": "This is one small glass. Its step scatters from glass to glass by 0.6 to 1.2 V, depending on the layer, so only the mean of many is a prediction. A state's shares are as the DFT code divides it among the atoms, and another division would give other shares.", "zero_of_the_shifts": "The blank only adds HfO₂ to HfO₂, which should shift nothing, yet its vacuum step lies 0.26 ± 0.05 V from that of the stack with no layer, for an unknown cause. So the zero of these shifts is unsure by about that much, and those from the blank were mostly more negative than the measured ones.", "threshold_shift_of_all_cells_V": {"mean": -0.662, "standard_error": 0.074, "cells": 127, "mean_from_the_stack_with_no_layer": -0.394}, "r2SCAN": {"vacuum_step_hafnia_less_silica_eV": -1.581, "slab_gap_eV": 2.341, "highest_filled_state_shares": {"O": 0.93, "Si": 0.04, "Hf": 0.0, "Li": 0.03, "In": 0.0}, "lowest_empty_state_shares": {"O": 0.53, "Si": 0.04, "Hf": 0.07, "Li": 0.03, "In": 0.33}, "threshold_shift_V": 0.697, "largest_force_left_eV_per_angstrom": 0.1, "dopants": {"In": {"effective_coordination_number": 5.03, "oxygen_bond_angstrom": 2.164, "share_of_its_oxygens_on_Si": 0.38, "share_of_its_oxygens_on_Hf": 0.69}, "Li": {"effective_coordination_number": 2.71, "oxygen_bond_angstrom": 1.884, "share_of_its_oxygens_on_Si": 0.45, "share_of_its_oxygens_on_Hf": 0.55}}, "Si_O_Si_bridges": 43, "oxygens_on_one_Si": 10, "O_O_bonds": 0}, "structure_from_the_learned_potentials": {"cell_angstrom": [10.5, 10.5, 28.0], "elements": "O Si O O O O Si O O O Si O O Si O O Si Si Si O O Si O O O Si Si O Si O O O Si O O Si Si O O Si O Si O Si O O O O Si Si O O Si O O Si O O Si O O O O O O O Si O O O Si O O O Hf O O O O O Hf O O Hf O O Hf O O O Hf O O O Hf O O O Hf O Hf O O O O O O O O O O O Hf O O Hf Hf Hf O O Hf O O Hf Hf Hf Hf Hf Hf Hf O O O Hf Hf Hf O O O O O O Hf O O Li In O Li In Li O Li O O O In In O O", "tags": "0100100010110011011101001011001101001001100010000001001000010111011011111122122211121122122121122121112221121222221121222221212221111111211112121111111111111111", "positions_angstrom": [[7.891, 5.193, 6.216], [9.328, 1.804, 10.292], [6.822, 0.282, 7.946], [1.609, 0.13, 7.896], [2.062, 1.222, 10.081], [0.536, 1.276, 5.775], [8.693, 3.921, 6.88], [8.406, 7.182, 7.917], [1.703, 6.606, 12.772], [0.491, 7.145, 7.809], [9.098, 4.697, 9.993], [7.815, 1.776, 9.761], [2.058, 3.404, 5.266], [9.74, 7.282, 8.856], [10.041, 6.018, 9.862], [6.761, 8.984, 10.05], [4.563, 2.6, 8.154], [1.63, 8.194, 12.907], [1.131, 7.721, 15.692], [7.833, 5.229, 10.817], [5.439, 8.671, 7.649], [9.672, 9.38, 11.228], [3.94, 5.146, 5.127], [1.858, 6.798, 5.536], [6.446, 4.688, 12.836], [4.308, 0.776, 5.826], [7.353, 5.879, 12.24], [0.549, 8.895, 11.898], [6.03, 9.64, 8.799], [7.02, 7.79, 5.743], [5.648, 9.65, 12.493], [1.861, 3.003, 13.587], [7.302, 1.797, 8.212], [9.65, 8.66, 9.746], [4.41, 7.724, 5.381], [0.564, 7.515, 6.213], [6.738, 8.741, 11.671], [9.622, 7.086, 5.585], [4.414, 2.258, 5.077], [3.727, 0.991, 10.247], [9.699, 0.549, 11.244], [1.221, 1.483, 8.698], [6.127, 2.892, 8.252], [3.434, 6.524, 5.863], [8.485, 6.352, 13.27], [3.928, 3.719, 7.2], [5.436, 10.142, 5.468], [4.317, 1.161, 7.417], [8.194, 6.815, 6.337], [3.628, 3.622, 5.611], [8.135, 2.38, 6.928], [1.097, 8.739, 14.382], [0.884, 2.815, 6.195], [3.536, 6.479, 7.473], [10.159, 1.525, 8.944], [1.424, 10.497, 6.274], [8.848, 4.271, 8.441], [2.868, 0.084, 5.538], [5.616, 8.594, 6.032], [9.693, 3.337, 10.752], [0.703, 9.109, 5.956], [6.405, 7.185, 11.913], [3.756, 0.888, 11.863], [4.696, 10.374, 9.61], [10.112, 3.799, 6.107], [4.078, 2.495, 9.686], [5.679, 4.555, 14.246], [1.507, 2.741, 7.711], [5.241, 3.021, 14.405], [8.299, 9.06, 12.058], [4.15, 10.179, 12.941], [6.616, 5.123, 15.471], [3.095, 8.95, 12.715], [10.233, 6.904, 15.758], [10.105, 0.585, 21.393], [8.358, 9.969, 21.107], [2.995, 8.567, 19.046], [6.606, 9.647, 22.918], [8.356, 7.246, 20.914], [8.353, 1.996, 20.907], [10.112, 5.084, 17.16], [0.922, 3.643, 17.912], [4.59, 8.71, 17.048], [4.854, 8.5, 22.496], [9.994, 6.135, 19.205], [8.544, 3.679, 17.617], [1.354, 8.502, 22.499], [1.354, 4.723, 21.109], [8.207, 6.158, 17.19], [4.854, 9.97, 21.104], [8.354, 3.247, 22.493], [8.052, 0.685, 17.271], [8.355, 4.721, 21.107], [0.036, 4.379, 15.369], [8.364, 7.478, 18.768], [3.106, 1.954, 22.863], [3.109, 7.206, 22.871], [10.045, 8.735, 18.931], [6.605, 5.834, 21.398], [3.217, 0.772, 19.27], [9.825, 10.146, 17.318], [3.146, 6.061, 19.331], [4.852, 4.722, 21.108], [6.601, 7.206, 22.866], [6.604, 1.955, 22.861], [4.734, 6.016, 17.322], [3.95, 0.349, 14.4], [4.851, 7.247, 20.912], [6.556, 8.582, 18.693], [4.852, 1.996, 20.907], [10.101, 1.953, 22.866], [1.354, 9.971, 21.106], [3.104, 0.585, 21.392], [1.351, 7.249, 20.917], [5.176, 0.861, 16.99], [8.153, 2.049, 18.769], [8.356, 8.499, 22.497], [3.027, 4.729, 17.686], [3.103, 9.648, 22.919], [1.351, 1.998, 20.909], [4.853, 3.247, 22.493], [10.106, 9.646, 22.922], [10.102, 7.204, 22.875], [1.296, 7.58, 18.863], [10.104, 5.837, 21.401], [1.638, 1.989, 18.74], [1.353, 3.249, 22.495], [6.606, 0.584, 21.391], [3.103, 5.837, 21.4], [6.47, 9.638, 16.985], [10.164, 1.068, 18.943], [1.435, 6.116, 17.478], [4.916, 3.416, 17.18], [6.623, 4.758, 17.604], [4.68, 7.498, 18.808], [4.925, 2.028, 18.785], [6.604, 4.395, 22.921], [6.619, 6.065, 19.224], [6.548, 0.808, 19.317], [6.538, 3.306, 19.059], [3.203, 3.292, 19.06], [10.104, 4.394, 22.923], [4.094, 2.066, 15.682], [3.102, 4.395, 22.923], [8.433, 8.731, 16.891], [3.312, 9.968, 17.815], [4.619, 7.21, 15.492], [4.387, 5.571, 14.177], [1.723, 10.292, 15.502], [2.199, 5.046, 14.092], [2.037, 1.967, 12.151], [2.805, 3.843, 15.853], [2.784, 5.317, 8.44], [1.19, 8.827, 16.92], [2.378, 1.396, 16.819], [6.443, 8.263, 15.329], [8.153, 7.01, 15.18], [0.892, 2.545, 15.408], [0.046, 0.701, 15.814], [2.517, 6.908, 15.398]]}, "structure_after_r2SCAN": {"cell_angstrom": [10.5, 10.5, 28.0], "elements": "O Si O O O O Si O O O Si O O Si O O Si Si Si O O Si O O O Si Si O Si O O O Si O O Si Si O O Si O Si O Si O O O O Si Si O O Si O O Si O O Si O O O O O O O Si O O O Si O O O Hf O O O O O Hf O O Hf O O Hf O O O Hf O O O Hf O O O Hf O Hf O O O O O O O O O O O Hf O O Hf Hf Hf O O Hf O O Hf Hf Hf Hf Hf Hf Hf O O O Hf Hf Hf O O O O O O Hf O O Li In O Li In Li O Li O O O In In O O", "tags": "0100100010110011011101001011001101001001100010000001001000010111011011111122122211121122122121122121112221121222221121222221212221111111211112121111111111111111", "positions_angstrom": [[7.891, 5.193, 6.216], [9.33, 1.787, 10.304], [6.822, 0.282, 7.946], [1.609, 0.13, 7.896], [2.068, 1.213, 10.07], [0.536, 1.276, 5.775], [8.693, 3.921, 6.88], [8.406, 7.182, 7.917], [1.673, 6.418, 12.693], [0.491, 7.145, 7.809], [9.107, 4.68, 9.983], [7.821, 1.769, 9.759], [2.058, 3.404, 5.266], [9.74, 7.282, 8.856], [10.021, 6.025, 9.877], [6.759, 8.93, 10.023], [4.563, 2.6, 8.154], [1.616, 8.006, 12.815], [1.155, 7.445, 15.59], [7.793, 5.164, 10.741], [5.439, 8.671, 7.649], [9.663, 9.338, 11.22], [3.94, 5.146, 5.127], [1.858, 6.798, 5.536], [6.419, 4.515, 12.727], [4.308, 0.776, 5.826], [7.315, 5.739, 12.183], [0.522, 8.801, 11.887], [6.03, 9.64, 8.799], [7.02, 7.79, 5.743], [5.63, 9.523, 12.433], [1.769, 2.76, 13.439], [7.302, 1.797, 8.212], [9.646, 8.669, 9.721], [4.41, 7.724, 5.381], [0.564, 7.515, 6.213], [6.74, 8.634, 11.63], [9.622, 7.086, 5.585], [4.414, 2.258, 5.077], [3.728, 0.96, 10.233], [9.699, 0.513, 11.249], [1.221, 1.483, 8.698], [6.127, 2.892, 8.252], [3.434, 6.524, 5.863], [8.465, 6.16, 13.212], [3.928, 3.719, 7.2], [5.436, 10.142, 5.468], [4.317, 1.161, 7.417], [8.194, 6.815, 6.337], [3.628, 3.622, 5.611], [8.135, 2.38, 6.928], [1.145, 8.506, 14.325], [0.884, 2.815, 6.195], [3.536, 6.479, 7.473], [10.162, 1.514, 8.954], [1.424, 10.497, 6.274], [8.848, 4.271, 8.441], [2.868, 0.084, 5.538], [5.616, 8.594, 6.032], [9.706, 3.325, 10.75], [0.703, 9.109, 5.956], [6.406, 7.079, 11.882], [3.712, 0.74, 11.834], [4.705, 10.358, 9.593], [10.112, 3.799, 6.107], [4.094, 2.468, 9.694], [5.658, 4.261, 14.126], [1.507, 2.741, 7.711], [5.255, 2.71, 14.259], [8.29, 8.985, 12.033], [4.112, 9.978, 12.844], [6.603, 4.776, 15.368], [3.078, 8.747, 12.565], [10.27, 6.621, 15.678], [10.133, 0.138, 21.274], [8.386, 9.522, 20.987], [3.006, 8.144, 18.983], [6.634, 9.2, 22.799], [8.384, 6.798, 20.795], [8.381, 1.549, 20.788], [10.145, 4.72, 17.05], [0.932, 3.225, 17.755], [4.608, 8.368, 16.998], [4.882, 8.052, 22.376], [10.013, 5.718, 19.086], [8.582, 3.296, 17.508], [1.382, 8.054, 22.38], [1.382, 4.276, 20.99], [8.239, 5.78, 17.071], [4.882, 9.523, 20.985], [8.382, 2.8, 22.374], [8.082, 0.316, 17.162], [8.383, 4.273, 20.988], [0.1, 4.101, 15.242], [8.381, 7.081, 18.675], [3.134, 1.507, 22.744], [3.137, 6.758, 22.752], [10.053, 8.332, 18.826], [6.633, 5.387, 21.279], [3.238, 0.354, 19.139], [9.85, 9.779, 17.213], [3.201, 5.628, 19.222], [4.88, 4.275, 20.988], [6.629, 6.759, 22.747], [6.632, 1.508, 22.742], [4.757, 5.659, 17.202], [3.877, 0.072, 14.325], [4.879, 6.8, 20.792], [6.581, 8.16, 18.619], [4.88, 1.549, 20.788], [10.129, 1.506, 22.747], [1.382, 9.524, 20.987], [3.132, 0.138, 21.273], [1.379, 6.802, 20.798], [5.232, 0.53, 16.858], [8.182, 1.657, 18.657], [8.384, 8.052, 22.378], [3.065, 4.339, 17.581], [3.131, 9.2, 22.8], [1.379, 1.551, 20.79], [4.881, 2.8, 22.374], [10.134, 9.198, 22.803], [10.13, 6.756, 22.756], [1.305, 7.186, 18.762], [10.132, 5.39, 21.282], [1.667, 1.593, 18.615], [1.381, 2.802, 22.376], [6.634, 0.136, 21.272], [3.131, 5.39, 21.28], [6.484, 9.293, 16.949], [10.199, 0.657, 18.828], [1.474, 5.72, 17.393], [4.914, 3.068, 17.098], [6.659, 4.359, 17.485], [4.698, 7.105, 18.712], [4.944, 1.618, 18.67], [6.632, 3.948, 22.802], [6.66, 5.631, 19.107], [6.57, 0.377, 19.183], [6.567, 2.886, 18.924], [3.211, 2.883, 18.949], [10.132, 3.947, 22.804], [4.134, 1.755, 15.573], [3.13, 3.948, 22.804], [8.438, 8.367, 16.794], [3.274, 9.543, 17.717], [4.616, 6.886, 15.401], [4.348, 5.254, 14.085], [1.777, 10.024, 15.439], [2.127, 4.778, 14.0], [1.904, 1.657, 12.07], [2.832, 3.494, 15.713], [2.947, 5.288, 8.496], [1.236, 8.507, 16.857], [2.424, 1.057, 16.694], [6.432, 7.951, 15.269], [8.171, 6.734, 15.136], [0.909, 2.226, 15.29], [0.069, 0.384, 15.746], [2.516, 6.602, 15.31]]}, "run_times": ["melt and quench of 2 cells with the learned potential PET-MAD, 64 runs (160 atoms): 4,083 to 8,524 s each on 4 vCPUs (AMD EPYC).", "r²SCAN relaxation, 127 runs (160 atoms): 105 to 904 s each on 16 vCPUs (AMD EPYC, Intel Xeon).", "HSE06 single point, 4 runs (160 atoms): 442 to 1,433 s each on 16 vCPUs (AMD EPYC, Intel Xeon)."]}